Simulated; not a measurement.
{"formula": "Mn4CoIrSi2", "space_group": "P-4m2", "property": "electric field gradients and quadrupole couplings", "method": {"name": "r²SCAN", "program": "dft", "known_error": "These runs use the DFT code's usual PAW data, as the ground state did."}, "notes": ["The gradients are for atoms at rest. Vzz is the tensor's principal value of largest size. A coupling is the size of eQVzz/h, for the isotope's tabulated quadrupole moment Q (Stone, IAEA, INDC(NDS)-0833, 2021). A site's number counts its element's sites in the structure's order.", "Spin–orbit coupling is left out, which can move the gradients at and beside Ir. In our tests it moved some heavy elements' by next to nothing, and Bi's in Bi₂Se₃ by over half.", "The gradients are those of the magnetic state, whose order, uneven filling of the orbitals or slight distortion can give a site a gradient or an asymmetry that the structure's symmetry forbids. Where it makes a site's atoms differ, the largest is given. An NQR line leaves out the hyperfine field of that order, which would split it.", "The remaining notes are on the crystal's structure and ground state.", "r²SCAN puts the magnetic metals Cr, Fe and Co too low in energy beside many of their compounds, so one that has been made can seem unstable, most of all where that element is among its competing phases.", "r²SCAN can give a metal moments that are too large, or that the real one lacks, and can choose the wrong order.", "r²SCAN's large moments on Mn made several metals' volumes over 5% too large in our tests."], "caution": "Some of these results are doubtful; see the notes after them.", "structure": {"cell": {"a": 4.072, "c": 5.788}, "sites": [["Mn", "1a", 0, 0, 0], ["Mn", "1c", 0.5, 0.5, 0.5], ["Mn", "2g", 0, 0.5, 0.2311], ["Co", "1b", 0.5, 0.5, 0], ["Ir", "1d", 0, 0, 0.5], ["Si", "2g", 0, 0.5, 0.7719]], "relaxed_in": "r²SCAN", "starting_structure": "a calculated one from the Open Quantum Materials Database"}, "values": {"sites": {"Mn1": {"Vzz_1e21_V_per_m2": 4.28, "asymmetry": 0.0, "isotope": "55Mn", "quadrupole_coupling_size_MHz": 34.1, "highest_NQR_line_MHz": 10.2}, "Mn2": {"Vzz_1e21_V_per_m2": 0.26, "asymmetry": 0.0, "isotope": "55Mn", "quadrupole_coupling_size_MHz": 2.11, "highest_NQR_line_MHz": 0.632}, "Mn3": {"Vzz_1e21_V_per_m2": 2.02, "asymmetry": 0.84, "isotope": "55Mn", "quadrupole_coupling_size_MHz": 16.1, "highest_NQR_line_MHz": 4.37}, "Co": {"Vzz_1e21_V_per_m2": 2.24, "asymmetry": 0.0, "isotope": "59Co", "quadrupole_coupling_size_MHz": 22.7, "highest_NQR_line_MHz": 4.87}, "Ir": {"Vzz_1e21_V_per_m2": -5.84, "asymmetry": 0.0, "Vzz_axis": "along c", "isotope": "191Ir", "quadrupole_coupling_size_MHz": 115, "highest_NQR_line_MHz": 57.6}, "Si": {"Vzz_1e21_V_per_m2": 0.47, "asymmetry": 0.88}}}, "ground_state": {"method": "r²SCAN", "program": "dft", "energy_above_hull_meV_per_atom": 122, "magnetic_order": "ferrimagnetic"}, "notes_on_the_results": {"notes": ["By Löwdin's projections in the DFT code, Ir's d orbitals hold 8.16 electrons, and dxy + dx²−y² − (dxz + dyz)/2 − dz² is +0.05, with z along the axis of Vzz. These counts move charge from anions to cations, so they compare only between sites with like neighbours, and to about 0.03 electron. A positive imbalance makes Vzz more positive, but uneven p orbitals, which aren't counted, often outweigh it.", "The gradient at Ir is less sure than the known error says.", "At Mn1, Mn2, Mn3, Co and Si, a coarser mesh of k-points may change the gradient by up to a quarter, or by 0.04 × 10²¹ V/m² where it is small.", "Where the asymmetry is near 1, Vzz's sign and axis say little."]}, "run_times": {"this_property": ["r²SCAN single point with electric field gradients (8 atoms, 3,920 k-points, spin-polarised): 4.5 min on 4 vCPUs (Intel Xeon).", "r²SCAN single point with electric field gradients on a coarser k-mesh as a check (8 atoms, 1,936 k-points, spin-polarised): 3.1 min on 4 vCPUs (Intel Xeon).", "r²SCAN single point (8 atoms, 864 k-points, spin-polarised): 99 s on 4 vCPUs (AMD EPYC).", "Together these used 37 vCPU-minutes."]}}